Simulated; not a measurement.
{"formula": "LiSmGe", "space_group": "P-62m", "property": "Seebeck coefficient against doping and temperature", "of": {"carriers": "electrons"}, "method": {"name": "Boltzmann equation at a constant relaxation time, on r²SCAN's bands with spin–orbit coupling", "program": "VASP 6.6.1 and BoltzTraP2 26.3.1", "known_error": "In our tests on six undoped semimetals at 300 K, it had the wrong sign in four, and missed the measured coefficients by 9 to 177 μV/K. In later tests with our DFT code on ScAs and WSi₂, whose bands overlap by over 1 eV, it had the right signs, and missed their small coefficients by up to 7 μV/K. In our tests on 18 doped crystals with gaps under 1 eV in r²SCAN, it missed 76 measured coefficients by 24 μV/K in the median, and nine in ten by under 100."}, "notes": ["The bands are VASP's, with its own PAW files, since our DFT code can't give spin–orbit coupling with the PAW files that we made to hold 4f in the core. So their gap without the coupling can differ from the ground state's.", "BoltzTraP2 interpolated the bands from 199 k-points that symmetry leaves distinct, and misses further points near the edges by about 4 meV.", "Each mass is that of one parabolic band with as many electrons and the same conductivity or Seebeck coefficient. Those are of the electrons alone, and count the undoped crystal's own among them.", "The values without an axis are for grains of all orientations side by side.", "While one sign of carrier conducts, the coefficient depends on how the relaxation time changes with energy, and not on its length. The second set of values has scattering in proportion to the density of states, which in doped crystals missed measurements by more, nearly always falling short, and sometimes had the wrong sign. Among undoped semimetals it had the measured sign in CoSi, NbP, NbAs, TaAs and ScAs, but on r²SCAN's bands not in Fe₂VAl.", "Doping only moves the Fermi level in the static crystal's bands, which is crude at 10²¹ per cm³. Phonon drag and polarons are left out, and whether the crystal can be so doped or so heated isn't calculated.", "The remaining notes are on the crystal's structure and ground state.", "Sm is calculated as trivalent, with its 4f electrons held in the core, so their moment and levels are left out. Its PAW file is pslibrary's, regenerated with an added f projector that was set by agreement with VASP."], "caution": "Some of these results are doubtful; see the notes after them.", "structure": {"cell": {"a": 7.214, "c": 4.303}, "sites": [["Li", "3f", 0.2325, 0, 0], ["Sm", "3g", 0.5806, 0, 0.5], ["Ge", "1b", 0, 0, 0.5], ["Ge", "2c", "1/3", "2/3", 0]], "relaxed_in": "r²SCAN", "starting_structure": "a calculated one from the Materials Project"}, "values": {"net_doping_per_cm3": [1e+18, 1e+19, 1e+20, 1e+21], "seebeck_coefficient_microvolt_per_K": {"300 K": [-60, -72, -52, -10], "600 K": [-47, -53, -76, -23], "900 K": [-33, -37, -60, -38]}, "seebeck_coefficient_with_scattering_by_density_of_states_microvolt_per_K": {"300 K": [-74, -64, -5, 14], "600 K": [-60, -57, -27, 15], "900 K": [-50, -49, -35, 18]}, "seebeck_coefficient_by_axis_microvolt_per_K": {"a": {"300 K": [-21, -40, -50, 27], "600 K": [-5, -13, -57, 25], "900 K": [8, 5, -23, 0]}, "c": {"300 K": [-74, -82, -52, -17], "600 K": [-62, -67, -81, -32], "900 K": [-47, -50, -71, -45]}}, "conductivity_over_relaxation_time_1e18_per_ohm_m_s": {"300 K": [6.4, 7.1, 18, 51], "600 K": [12, 12, 17, 49], "900 K": [18, 18, 20, 46]}, "conductivity_over_relaxation_time_by_axis_1e18_per_ohm_m_s": {"a": {"300 K": [2.5, 2.7, 5.9, 13], "600 K": [4.7, 4.7, 5.9, 11], "900 K": [6.7, 6.7, 7.1, 11]}, "c": {"300 K": [14, 16, 41, 130], "600 K": [27, 28, 40, 120], "900 K": [40, 40, 47, 120]}}, "undoped_seebeck_coefficient_microvolt_per_K": {"300 K": -58, "600 K": -47, "900 K": -33}, "undoped_seebeck_coefficient_with_scattering_by_density_of_states_microvolt_per_K": {"300 K": -75, "600 K": -60, "900 K": -50}, "undoped_seebeck_coefficient_by_axis_microvolt_per_K": {"a": {"300 K": -19, "600 K": -4, "900 K": 9}, "c": {"300 K": -73, "600 K": -62, "900 K": -47}}, "undoped_conductivity_over_relaxation_time_1e18_per_ohm_m_s": {"300 K": 6.4, "600 K": 12, "900 K": 18}, "undoped_conductivity_over_relaxation_time_by_axis_1e18_per_ohm_m_s": {"a": {"300 K": 2.5, "600 K": 4.7, "900 K": 6.7}, "c": {"300 K": 14, "600 K": 27, "900 K": 40}}, "undoped_carriers_of_each_sign_per_cm3": {"300 K": 1.7e+19, "600 K": 5.2e+19, "900 K": 1.1e+20}, "fermi_level_above_the_conduction_band_bottom_eV": {"300 K": [0.06, 0.07, 0.16, 0.45], "600 K": [0.09, 0.09, 0.15, 0.44], "900 K": [0.11, 0.11, 0.15, 0.43]}, "conductivity_mass_in_electron_masses": {"300 K": [0.092, 0.097, 0.16, 0.56], "600 K": [0.16, 0.16, 0.2, 0.58], "900 K": [0.24, 0.24, 0.27, 0.61]}, "seebeck_mass_in_electron_masses": {"300 K": [0.35, 0.35, 0.38, 0.33], "600 K": [0.4, 0.41, 0.42, 0.39], "900 K": [0.45, 0.45, 0.46, 0.44]}, "highest_power_factor_over_relaxation_time_1e10_W_per_m_K2_s": {"300 K": 6.0, "600 K": 11, "900 K": 13}, "doping_at_that_power_factor_per_cm3": {"300 K": 4e+19, "600 K": 2e+20, "900 K": 3e+20}, "seebeck_coefficient_at_that_power_factor_microvolt_per_K": {"300 K": -74, "600 K": -71, "900 K": -67}, "overlap_of_these_bands_eV": 0.05}, "ground_state": {"method": "r²SCAN", "program": "our DFT code", "energy_above_hull_meV_per_atom": 0, "magnetic_order_without_4f_moments": "none"}, "notes_on_the_results": {"notes": ["The undoped crystal's own electrons and holes change the coefficient by 10 μV/K or more up to 10¹⁹ per cm³ at 300 K, up to 10²⁰ at 600 K and up to 10²⁰ at 900 K, and the second set's often at heavier doping and lower temperature too. Those values hang on the overlap, and on giving electrons and holes the same relaxation time. r²SCAN can close a real gap. In our DFT code and without spin–orbit coupling, HSE06 gives these bands no gap.", "The bands have an overlap of 0.05 eV, against an overlap of 0.05 eV without spin–orbit coupling. A narrow gap or an overlap can change much with the method, and these results with it. The 4f electrons of Sm are held in the core. That leaves out their moments, which would scatter the carriers, and their levels, which may lie in the gap and trap them.", "Within 0.3 eV of their bottom, the conduction bands have minima at a point near k = (0.15, 0.13, 0) (6 valleys). Here k is in the reciprocal axes of the conventional cell. Valleys with a barrier of under 15 meV between them count as one.", "If the real crystal has a gap, even HSE06 may leave it too narrow or closed, since the structure was relaxed without one, which can move the bonds that set it.", "The undoped values hang on the overlap, and the coefficient above all on the assumption that electrons and holes have the same relaxation time.", "The highest power factor is sought among the dopings of 10¹⁷ to 10²¹ per cm³ that give the coefficient the carriers' own sign, and leave the Fermi level within 0.5 eV of the overlap. At 300, 600 and 900 K its coefficient is under 100 μV/K in size, so the carriers' own conduction of heat would leave a poor thermoelectric.", "The remaining notes are on the crystal's structure and ground state.", "The ground state's bands, in r²SCAN, touch or overlap only slightly, and that functional can close a real gap."]}, "run_times": {"this_property": ["VASP, r²SCAN single point, 3 runs (9 atoms): from 47 s (45 k-points, light settings) to 3.0 min (324 k-points) on 4 vCPUs (Intel Xeon), summing to 5.7 min.", "VASP, r²SCAN single point with band energies (9 atoms, 324 k-points, bands at 311 k-points): 7.2 min on 16 vCPUs (AMD EPYC).", "VASP, r²SCAN+SOC single point with band energies, 4 runs (9 atoms, 360 k-points): from 27 min (bands at 25 k-points) to 42 min (bands at 83 k-points) on 16 vCPUs, summing to 2.1 h.", "BoltzTraP2, band interpolation and Boltzmann transport (9 atoms, 18 bands, 199 irreducible k-points): 22 s on 4 vCPUs (AMD EPYC).", "BoltzTraP2, band interpolation and search for valleys (9 atoms, 18 bands, 199 irreducible k-points): 15 s on 4 vCPUs (AMD EPYC).", "Together these used 36 vCPU-hours."]}}